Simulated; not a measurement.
{"property": "cleavage", "host": "Ti2AlC", "host_structure": "MAX-phase", "plane": "(0 0 0 1)", "series": ["The cleavage of MAX-phase Ti2AlC", "The cleavage of MAX-phase crystals on (0 0 0 1)"], "definition": "The work of separation is the energy to part the crystal at a cut, per unit area, and so is the sum of the two new faces' energies. The rigid one moves the two sides apart with no atom relaxed, and the traction is its slope with the opening. The cut is the one with the lowest relaxed work that was found in the plane's own cell, and the lowest work also counts any wider cell that was searched. Griffith's toughness is the stress intensity at which a sharp mode-I crack on this plane releases the lowest work, by anisotropic elasticity in plane strain. It is given as a range over the directions of the crack's front. It leaves out lattice trapping and plastic flow, so a ductile metal's real toughness is far higher. The z axis is the plane's normal, so a slab's upper face is (0 0 0 1).", "method": "r²SCAN in VASP 6.6.1 (a patched build), on 16 atoms that are 27.4 Å thick, in a cell of 3.05 × 3.05 Å at 60°, with about 12.5 Å of vacuum once they're apart. The learned potential PET-MAD ranked 2 cuts of the plane's own cell, and searched the lowest for other forms, in 60 relaxations from shakes and bursts of heat. It searched 1 doubled cell and the 2×2 one likewise, for reconstructions and stepped cuts, in 321 more. r²SCAN then relaxed the starts that are listed, and every value and structure here is DFT's. No atom was added or removed, and a reconstruction of a longer period would be missed. Proposed forms in which a layer peels off were left out, since in a metastable crystal they begin another phase. So were clean faces on which the search's heat or hard shakes had put an atom on another element's site, or sunk one metal below another, which takes diffusion. The slab's middle, with 5 of its atoms, was held as in the crystal. The rest was relaxed on 64 k-points, and the energy is on 169 k-points, with Methfessel–Paxton smearing of 0.2 eV and, where its faces differ, a dipole correction. A relaxation had that only if the slab has a gap and its two vacuum levels differ by over 1 eV. The closed cell has the same points in the plane, and its cut was opened by lengthening its third vector. All values are from plane waves to 600 eV and the PAW datasets Ti_sv_GW, Al and C_GW_new. Stresses were corrected for the basis's Pulay stress. Moments, parallel on each face, were tried on any d elements among the atoms that lose bonds, and then also on any C or N that loses about three or more. A magnetic state is given if it's over 4 meV lower, so where moments are just setting in, a traction can be too high by a few per cent of the peak. PBEsol, RPBE and r²SCAN+rVV10 repeated the key energies, and the traction at r²SCAN's peak, as single points on its structures, strained to their own lattices, but for r²SCAN+rVV10, which is on r²SCAN's. The other functionals had the starting moments of r²SCAN's magnetic states, and tried no others. Bader's charges are from critic2. Neighbours are listed out to 2.57 Å, or to 1.22 times the nearest one's distance if that is more, and gaps are those on the k-mesh. There is no spin–orbit coupling, zero-point motion or temperature.", "known_errors": "The main method missed its check against published measurements, most of them taken from abstracts or at second hand: Griffith's toughness was off by 64% (1.3 MPa√m) at the median of 12 measured planes of metallic crystals, and too low in 9, as plastic flow adds to the real one, and the order was right in 60% of the pairs whose measurements differ by over 30%. The plane of lowest toughness was one that is seen to cleave most readily in 36 of 47 crystals. In a sample of planes, a finer k-mesh or a thicker slab moved the work by under 1%, but by 3% where a face reconstructs deeply. Single points in a second code, our DFT code, on the same structures gave most works within 2%, and all within about 4%. With dispersion a slab still attracts its images: twice the vacuum raised such functionals' works by up to 0.013 J/m², which is 3% of a layered crystal's. A harder search of the wider cells was then added wherever a wider form competes, except in metallic elements, but such a plane may have a still lower one. The traction is that of the cut of the lowest rigid work, and on the learned potential another cut's peak is over 10% lower in 4% of planes.", "doubts": ["Some of these results are doubtful; see the notes after them."], "rigid_work_of_separation_J_per_m2": {"r2SCAN": 3.95, "PBEsol": 4.09, "RPBE": 3.52, "r2SCAN+rVV10": 4.31}, "relaxed_work_of_separation_J_per_m2": {"r2SCAN": 3.92, "PBEsol": 4.05, "RPBE": 3.5, "r2SCAN+rVV10": 4.28}, "agreement_on_the_lowest_work": "The methods span 0.78 J/m², or 20% of their mean size.", "peak_traction_GPa": {"r2SCAN": 26.7, "PBEsol": 26.0, "RPBE": 23.6, "r2SCAN+rVV10": 27.5}, "agreement_on_the_traction": "The methods span 3.9 GPa, or 15% of their mean size.", "opening_at_the_peak_r2SCAN_ang": 0.8, "Griffith_toughness_r2SCAN_MPa_sqrt_m": [1.06, 1.06], "stiffness_along_the_normal_r2SCAN_GPa": 293, "cut": {"bonds_broken_in_the_cell": "3 Ti–Al of 2.88 Å", "outermost_atoms": "1 Ti on the upper face and 1 Al on the lower", "gap_between_its_atomic_planes_ang": 2.28, "bonds_broken_per_nm2": 37.1, "rigid_work_per_broken_bond_r2SCAN_eV": 0.66}, "perfect_crystal_r2SCAN": {"space_group": "P6_3/mmc (194)", "conventional_cell_to_which_the_indices_refer": {"a_ang": 3.055, "c_ang": 13.712, "gamma": 120.0}, "atoms": [{"element": "Al", "neighbours_ang": "6 Ti at 2.885, 6 Al at 3.055", "bader_charge_e": -0.8}, {"element": "Ti", "neighbours_ang": "3 C at 2.103", "bader_charge_e": 1.42}, {"element": "C", "neighbours_ang": "6 Ti at 2.103", "bader_charge_e": -2.04}]}, "rigid_opening_r2SCAN": {"columns": ["opening_ang", "energy_J_per_m2", "traction_GPa", "largest_moment_muB"], "rows": ["0 | 0.0 | -0.09 | –", "0.15 | 0.089 | 11.0 | –", "0.3 | 0.313 | 18.5 | –", "0.45 | 0.629 | 23.2 | –", "0.6 | 0.999 | 25.8 | –", "0.8 | 1.525 | 26.7 | –", "0.87 | 1.712 | 26.6 | –", "1.05 | 2.184 | 25.5 | –", "1.4 | 2.952 | 14.8 | 0.42", "1.9 | 3.456 | 6.83 | 0.5", "2.6 | 3.759 | 2.46 | 0.53", "3.6 | 3.9 | 0.59 | 0.53", "apart | 3.949 | – | 0.52"]}, "starts_on_the_coarser_mesh_r2SCAN": [{"start": "the rigid cut", "work_J_per_m2": 4.32}, {"start": "a trial of moments", "work_J_per_m2": 3.92, "ended": "as the one given"}, {"start": "a shake of the best", "work_J_per_m2": 3.92}], "relaxed_slab_r2SCAN": {"work_function_eV": {"upper_face": 3.83, "lower_face": 4.27}, "moment_muB_per_cell": 1.01, "outermost_atoms_of_the_upper_face": [{"element": "Ti", "depth_ang": 0.0, "moved_outwards_ang": -0.04, "moved_sideways_ang": 0.0, "neighbours_ang": "3 C at 2.081", "bader_charge_e": 1.17, "moment_muB": 0.5}, {"element": "C", "depth_ang": 1.1, "moved_outwards_ang": 0.0, "moved_sideways_ang": 0.0, "neighbours_ang": "3 Ti at 2.081, 3 Ti at 2.116", "bader_charge_e": -2.16, "moment_muB": -0.03}, {"element": "Ti", "depth_ang": 2.27, "moved_outwards_ang": -0.03, "moved_sideways_ang": 0.0, "neighbours_ang": "3 C at 2.116", "bader_charge_e": 1.39, "moment_muB": -0.04}], "outermost_atoms_of_the_lower_face": [{"element": "Al", "depth_ang": 0.0, "moved_outwards_ang": -0.06, "moved_sideways_ang": 0.0, "neighbours_ang": "3 Ti at 2.839, 6 Al at 3.055", "bader_charge_e": -0.4, "moment_muB": 0.0}, {"element": "Ti", "depth_ang": 2.22, "moved_outwards_ang": 0.0, "moved_sideways_ang": 0.0, "neighbours_ang": "3 C at 2.112", "bader_charge_e": 1.4, "moment_muB": 0.0}], "structure": {"cell_ang": [[3.055, 0.0, 0.0], [1.527, 2.645, 0.0], [0.0, 0.0, 37.6]], "atoms_ang": ["Al -1.527 0.882 6.307", "Ti -1.527 -0.882 8.531", "C 0.000 0.000 9.694", "Ti -1.527 0.882 10.829", "Al -1.527 -0.882 13.114", "Ti -1.527 0.882 15.389", "C 0.000 0.000 16.534", "Ti -1.527 -0.882 17.679", "Al -1.527 0.882 19.962", "Ti -1.527 -0.882 22.245", "C 0.000 0.000 23.388", "Ti -1.527 0.882 24.534", "Al -1.527 -0.882 26.809", "Ti -1.527 0.882 29.075", "C 0.000 0.000 30.245", "Ti -1.527 -0.882 31.349"]}}, "notes_on_the_results": {"doubts": ["r²SCAN gave the host's atoms at the faces moments of up to 0.52 μB, though the crystal isn't a magnet. It tends to overstate metals' magnetism."]}, "run_times": ["r²SCAN relaxation of the crystal, in VASP (8 atoms): 988 s on 32 vCPUs (AMD EPYC).", "a search of cuts and their faces on the learned potential PET-MAD (16 atoms): 102 s on 16 vCPUs (Intel Xeon).", "r²SCAN relaxation of a slab, in VASP, 2 runs (16 atoms): 439 to 923 s each on 16 vCPUs (AMD EPYC).", "r²SCAN relaxation of a slab, from a shake, in VASP (16 atoms): 2,724 s on 16 vCPUs (Intel Xeon).", "r²SCAN single point of the closed cell, in VASP (16 atoms): 210 s on 16 vCPUs (AMD EPYC).", "r²SCAN single point of a slab, in VASP, 2 runs (16 atoms): 1,026 to 1,041 s each on 16 vCPUs (AMD EPYC).", "r²SCAN single point of a partly opened cut, in VASP, 11 runs (16 atoms): 200 to 711 s each on 16 vCPUs (AMD EPYC, Intel Xeon).", "PBEsol relaxation of the crystal, in VASP (8 atoms): 136 s on 32 vCPUs (AMD EPYC).", "PBEsol single point of the closed cell, in VASP (16 atoms): 98 s on 16 vCPUs (AMD EPYC).", "PBEsol single point of a slab, in VASP, 2 runs (16 atoms): 715 to 716 s each on 16 vCPUs (AMD EPYC).", "PBEsol single point of a partly opened cut, in VASP (16 atoms): 89 s on 16 vCPUs (Intel Xeon).", "RPBE relaxation of the crystal, in VASP (8 atoms): 148 s on 32 vCPUs (Intel Xeon).", "RPBE single point of the closed cell, in VASP (16 atoms): 143 s on 16 vCPUs (AMD EPYC).", "RPBE single point of a slab, in VASP, 2 runs (16 atoms): 1,027 to 6,714 s each on 16 vCPUs (AMD EPYC, Intel Xeon).", "RPBE single point of a partly opened cut, in VASP (16 atoms): 85 s on 16 vCPUs (Intel Xeon).", "r²SCAN+rVV10 single point of the closed cell, in VASP (16 atoms): 123 s on 16 vCPUs (AMD EPYC).", "r²SCAN+rVV10 single point of a slab, in VASP, 2 runs (16 atoms): 1,317 to 1,764 s each on 16 vCPUs (AMD EPYC).", "r²SCAN+rVV10 single point of a partly opened cut, in VASP (16 atoms): 195 s on 16 vCPUs (Intel Xeon).", "a search of faces in a wider cell on the learned potential PET-MAD, 2 runs (32 to 64 atoms): 260 to 698 s each on 16 vCPUs (AMD EPYC).", "r²SCAN phonons and stiffness of the unstrained crystal, in VASP (32 atoms): 6,806 s on 32 vCPUs (AMD EPYC)."]}